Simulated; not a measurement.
{"formula": "AgVS2", "space_group": "P-6m2", "property": "Bader charges", "method": {"name": "r²SCAN, with Bader's analysis of the density", "program": "our DFT code", "known_error": "In our tests on over 100 crystals, our DFT code's and VASP's mean charges of an element differed by 0.01 e in the median, and by about 0.3 e at most, in perchlorates, where our DFT code's match a calculation with all the electrons."}, "notes": ["A Bader charge is not an oxidation state: in a salt it's usually smaller, and in an alloy it also counts how the atoms share the space.", "Our own script averages the atoms' charges, and gives any maximum of the density on a bond between two like atoms of a non-metal or metalloid to those atoms.", "The remaining notes are on the crystal's structure and ground state.", "A non-collinear magnetic order, of which none was calculated, may be lower.", "r²SCAN can choose the wrong magnetic order, or give one to a crystal that really has none."], "caution": "The crystal's structure or ground state is in some doubt; see the notes after the results.", "values": {"mean_charges_e": {"Ag": 0.3, "V": 1.44, "S": -0.87}, "mean_basin_volumes_Å3": {"Ag": 21.2, "V": 9.2, "S": 19.7}}, "structure": {"cell": {"a": 3.246, "c": 7.658}, "sites": [["Ag", "1a", 0, 0, 0], ["V", "1d", "1/3", "2/3", 0.5], ["S", "2g", 0, 0, 0.3129]], "relaxed_in": "r²SCAN", "starting_structure": "a calculated one from the Alexandria database"}, "ground_state": {"method": "r²SCAN", "program": "our DFT code", "energy_above_hull_meV_per_atom": 6, "magnetic_order": "antiferromagnetic"}, "notes_on_the_results": {"notes": ["The remaining notes are on the crystal's structure and ground state.", "In its magnetic order, a distortion strains the crystal by up to 0.4% and shifts atoms by up to 0.02 Å, which is averaged out in the structure that is given.", "Calculated moments can open a gap as narrow as this crystal's in one that is really a metal, as r²SCAN's do in TaSe₂, though a real gap may also be wider."]}, "run_times": {"this_property": ["Our DFT code, r²SCAN single point with Bader charges (8 atoms, 288 k-points, spin-polarised): 77 s on 4 vCPUs (AMD EPYC)."]}}